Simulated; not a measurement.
{"formula": "Ni2ZnGa4", "space_group": "R-3m", "property": "orbital make-up of the electronic states", "method": {"name": "r²SCAN, with Löwdin's projections of the states", "program": "our DFT code", "known_error": "In our tests on 61 crystals, our DFT code and VASP agreed within 0.05 eV on a centre and 1 point on a share nine times in ten, but another choice of orbitals often changes a share by 10 to 60% of itself, and typically moves a centre by 0.1 eV, or by 0.3 for an early metal's d and 0.7 for a metal's p."}, "notes": ["Our DFT code projects the states on free atoms' orbitals, made orthogonal by Löwdin's method, and our own script averages over energy, so counts and shares are approximate.", "A shell's centre is the mean energy of the middle 80% of its filled states, over all its element's atoms, and its marks are the means around their 10% and 90% points. Its count includes its share of the bonds, so a formally empty shell has one too.", "In our tests against measurement (in arXiv:1505.05245 and arXiv:2007.11150), r²SCAN put the d states of Zn and Cd 1.6 to 3.2 eV too high.", "Energies are from the Fermi level, and states are counted down to −12 eV, or −17 for Zn 3d, Ga 4s and Ga 4p. A shell may have gaps between its marks, so its centre is a mean and needn't be a level. Weight in a distant band can pull a mark far out, and the centre too.", "Densities of states are of both spins, and are converged to about 5%, except beside narrow peaks and in dips. Those at the Fermi level are averaged over about 0.1 eV, so beside a steep edge they take in its tail.", "The rest of the states lies in shells that aren't named, such as most elements' outer s, or in no orbital, as between the atoms. Most metals' empty p shells aren't projected on, so their neighbours' counts and shares take in part of that weight."], "values": {"filled_shells": {"Ni 3d": {"electrons_per_atom": 8.9, "centre_eV": -2.21, "lower_mark_eV": -3.5, "upper_mark_eV": -1.2}, "Zn 3d": {"electrons_per_atom": 9.9, "centre_eV": -7.37, "lower_mark_eV": -7.7, "upper_mark_eV": -7.0}, "Ga 4s": {"electrons_per_atom": 1.2, "centre_eV": -6.39, "lower_mark_eV": -9.7, "upper_mark_eV": -2.1}, "Ga 4p": {"electrons_per_atom": 2.2, "centre_eV": -3.61, "lower_mark_eV": -8.3, "upper_mark_eV": -0.6}}, "states_at_the_fermi_level_per_eV_per_atom": 0.4, "mean_states_per_eV_per_atom_in_ranges_from_the_fermi_level": {"−1.5 to 0 eV": 0.52, "−0.3 to 0 eV": 0.4, "0 to 0.3 eV": 0.37, "0 to 1.5 eV": 0.31}, "shares_at_the_fermi_level_percent": {"Ga 4p": 54, "Ni 3d": 30, "Ga 4s": 8, "the rest": 8}, "states_at_the_fermi_level_per_eV_per_atom_of_its_element": {"Ni 3d": 0.42, "Zn 3d": 0.009, "Ga 4s": 0.058, "Ga 4p": 0.38}}, "structure": {"cell": {"a": 3.9, "c": 24.751}, "sites": [["Ni", "6c", 0, 0, 0.0971], ["Zn", "3a", 0, 0, 0], ["Ga", "6c", 0, 0, 0.1966], ["Ga", "6c", 0, 0, 0.3984]], "relaxed_in": "r²SCAN", "starting_structure": "a calculated one from the Alexandria database"}, "ground_state": {"method": "r²SCAN", "program": "our DFT code", "energy_above_hull_meV_per_atom": 93, "magnetic_order": "none"}, "notes_on_the_results": {"notes": ["Within 1.5 eV of the Fermi level the density of states, per eV and atom and averaged over about 0.1 eV, is highest (0.61) at −1.45 eV. Within 1.5 eV of the Fermi level it is lowest (0.26) at +1.35 eV."]}, "run_times": {"this_property": ["Our DFT code, r²SCAN single point with density of states (7 atoms, 11×11×11 k-mesh, 20×20×20 k-mesh for the density of states): 27 s on 16 vCPUs (AMD EPYC)."]}}